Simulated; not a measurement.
{"molecule": "Ru(chd)(CO)2", "what": "How dicarbonyl(1,3-cyclohexadiene)ruthenium ionises, takes up an electron and breaks into ions, in the gas", "formula": "C8H8O2Ru", "ligands": {"chd": "1,3-cyclohexadiene", "CO": "carbonyl"}, "about": "Each species is calculated as one molecule in vacuum, in its lowest form found. Molecules are chosen to fill series, and some have never been made.", "series": ["The ions of Ru(CO)2L (L neutral), in the gas", "The ions of Ru(chd)(CO)ₙ, in the gas", "Ions by the loss of L from Ru(CO)2L (L neutral), in the gas", "Ions by the loss of chd from Ru(chd)(CO)ₙ, in the gas", "Ions by the loss of CO from Ru(CO)2L (L neutral), in the gas", "Ions by the loss of CO from Ru(chd)(CO)ₙ, in the gas"], "method": {"program": "PySCF 2.15.1, with density fitting. Our own code converges most of its orbitals, by direct minimisation, moves the atoms, and does some of its sums in a faster order.", "structures": "Relaxed in ωB97X-D3(BJ) and def2-TZVP (def2-SVP on C and H past 12 atoms), with core potentials beyond Kr, and with diffuse s and p functions for an anion. Differences of its forces gave the harmonic vibrations. Hirshfeld's charges and spins rest on spherical, spin-restricted Hartree–Fock atoms in their ground configurations, with fractional fillings.", "search": "A neutral's shapes, conformers and spins were searched with the learned potential OrbMol-v2, and then with DFT. Each ion was relaxed in its likely spins, first in def2-SVP, from the neutral's structure, from forms that the potential proposed and, with up to 8 atoms, from stretched and bent ones. It's the lowest form that any start reached, even if its bonds changed. Other isomers weren't searched for, and may lie lower.", "energies": "Differences of single points on those structures, with all electrons and scalar relativity (X2C), in x2c-TZVPPall with diffuse s, p and d functions (on H, x2c-TZVPall with a diffuse s). Each electronic state is the lowest found in ωB97X-D3(BJ), and the other methods start from it. Open shells are unrestricted, and so is a singlet where that was found to lower it. The main method is ωB97M-V, whose VV10 term is added after convergence, and B2GP-PLYP is a double hybrid. Each species has the spin that is lowest in ωB97M-V, unless all three other functionals put another lower. PBE0, and r²SCAN more so, tend to spread a hole or an extra electron too widely, which makes such ions too stable. An anion counts only if it holds its electron, in ωB97M-V and at its own structure, since the energy of one that doesn't depends on the basis.", "shared_terms": "Every method's value includes the same spin–orbit shift, from two-component X2C with Boettger's screening, in a split-valence basis, with 30% exact and 70% non-collinear Slater exchange, whose spin part is scaled where a transition metal's spin would otherwise change. In tests that scaling itself lowered a state by up to 0.14 eV (2% of an ionisation energy), and which states had it isn't recorded. The shift can also miss much of a degenerate level's lowering, which matters most in small radicals of heavy metals. Adiabatic values and thresholds are for 0 K, with the same unscaled zero-point energies. Vertical ones have none. An affinity is positive where the anion lies below the neutral.", "neutrals_whose_search_was_refined_in_PBE0-D3(BJ)_in_dft": ["Ru(chd)(CO)2", "Ru(CO)2", "chd", "CO"]}, "checks_against_measurements": ["On 24 measured vertical ionisation energies of transition metals' compounds (d⁰ and d¹⁰ halides and oxides, metallocenes and two carbonyls), ωB97M-V is off by a mean of 0.22 eV (2.3%), which passes the limit of 5% that was set beforehand, as do its trends. It had no case like this one, so this counts as unchecked.", "On 23 measured adiabatic ionisation energies of transition metals' compounds (small oxides, carbonyls, Cp compounds and three monofluorides), ωB97M-V is off by a mean of 0.22 eV (2.9%), which passes the limit of 5% that was set beforehand, as do its trends. It had no case like this one, so this counts as unchecked.", "On 36 measured adiabatic electron affinities of transition metals' compounds (mostly oxides and carbonyls, with only two halides), ωB97M-V is off by a mean of 0.20 eV (9.8%), which passes the limit of 12% that was set beforehand, as do its trends. It had no case like this one, so this counts as unchecked.", "On 14 measured vertical detachment energies (two thirds of them of metal halides' closed-shell anions), ωB97M-V is off by a mean of 0.13 eV (2.7%), but that is too few to judge. It gave no value for 1 more. Its mean signed error is -2.0%, and its largest is 0.22 eV. Its differences between related molecules are 17% off, and 5 of the 5 that are clearly not zero have the right sign. The other methods' mean errors are PBE0-D3(BJ) 11.1% on 14, r²SCAN-D4 15.0% on 14, B2GP-PLYP-D3(BJ) 5.4% on 14, CCSD(T) 1.2% on 14.", "On 16 measured thresholds of dissociative ionisation (of halomethanes, three hydrides and three carbonyls), ωB97M-V is off by a mean of 0.25 eV (2.1%), which passes the limit of 3% that was set beforehand, as do its trends. It had no case like this one, so this counts as unchecked.", "Vertical affinities and the other thresholds have no check of their own."], "check_of_the_search": "120 of these molecules, of up to 25 atoms, were drawn at random and calculated again from other starts, with twice the search. Of 63 main-group ones, 59 kept their ionisation energies and adiabatic affinity within 0.05 eV (about 0.5% of an ionisation energy), and in 1 a value changed by over 0.2 eV or only one search found the ion. Of 57 with a transition metal, 54 kept their ionisation energies and adiabatic affinity within 0.05 eV (about 0.5% of an ionisation energy), and in none a value changed by over 0.2 eV or only one search found the ion.", "check_in_a_second_code": "Psi4 1.11 repeated ωB97M-V's single points for 56 small molecules drawn at random, from its own first guess and with no search for the electronic state. Of 99 adiabatic ionisation energies and affinities, 88 agree within 0.02 eV (about 0.2% of an ionisation energy, or 1% of an affinity), and 9 differ by over 0.1 eV. In 8 of those Psi4's total energies are the higher, as they would be if it stopped in a higher state. The median difference is 0.3 meV. ", "doubts": ["Some of these results are doubtful; see the notes after them."], "ionisation": {"vertical_ionisation_energy": {"eV": {"ωB97M-V": 7.84, "PBE0-D3(BJ)": 7.88, "r²SCAN-D4": 7.9, "B2GP-PLYP-D3(BJ)": 8.13}, "agreement": "They agree on its sign, and span 0.29 eV (4% of ωB97M-V's).", "of_which_eV": {"spin–orbit": -0.01}}, "adiabatic_ionisation_energy": {"eV": {"ωB97M-V": 6.7, "PBE0-D3(BJ)": 6.86, "r²SCAN-D4": 6.98, "B2GP-PLYP-D3(BJ)": 7.22}, "agreement": "They agree on its sign, and span 0.52 eV (8% of ωB97M-V's).", "of_which_eV": {"zero-point": -0.01, "spin–orbit": 0.0}}, "the_ion's_relaxation_from_the_neutral's_structure_in_ωB97M-V_eV": -1.14, "the_orbital_that_is_emptied_in_ωB97M-V": {"percent_on": {"Ru 4d": 61, "C 2p": 25, "O 2p": 7}, "rms_radius_Å": 1.7, "without_that_electron_it_is_a": "doublet"}}, "attachment": {"vertical_electron_affinity": {"eV": {"ωB97M-V": 0.84, "PBE0-D3(BJ)": 0.92, "r²SCAN-D4": 0.99, "B2GP-PLYP-D3(BJ)": 0.91}, "agreement": "They agree on its sign, and span 0.15 eV (18% of ωB97M-V's).", "of_which_eV": {"spin–orbit": 0.0}}, "adiabatic_electron_affinity": {"eV": {"ωB97M-V": 1.12, "PBE0-D3(BJ)": 1.23, "r²SCAN-D4": 1.34, "B2GP-PLYP-D3(BJ)": 1.21}, "agreement": "They agree on its sign, and span 0.22 eV (20% of ωB97M-V's).", "of_which_eV": {"zero-point": 0.07, "spin–orbit": 0.0}}, "anion's_vertical_detachment_energy": {"eV": {"ωB97M-V": 1.4, "PBE0-D3(BJ)": 1.45, "r²SCAN-D4": 1.49, "B2GP-PLYP-D3(BJ)": 1.41}, "agreement": "They agree on its sign, and span 0.09 eV (6% of ωB97M-V's).", "of_which_eV": {"spin–orbit": 0.0}}, "the_ion's_relaxation_from_the_neutral's_structure_in_ωB97M-V_eV": -0.21, "the_extra_electron's_orbital_in_the_relaxed_anion_in_ωB97M-V": {"percent_on": {"C 2p": 43, "Ru 4d": 29, "Ru 5s": 9, "O 2p": 8, "beyond the free atoms' filled and partly filled shells": 7}, "rms_radius_Å": 2.1, "without_that_electron_it_is_a": "singlet"}}, "breaking": {"a_threshold_is": "The least energy that an electron has to bring, for two parts at rest in their lowest forms. An ion can appear later than that, since no barrier or rate of breaking is calculated, and attachment happens only at the molecule's resonances, which aren't calculated either. A negative threshold means that the step gives out energy. To break a bond into neutrals or an ion pair, an electron usually has to excite the molecule first, which can take several eV more than the energy given. Only the breaks that are listed were calculated, and another, such as one within a ligand or the loss of H2 or HX, may need less.", "breaks": [{"parts": [{"species": "Ru(CO)2", "name": "dicarbonylruthenium", "spins": {"Ru(CO)2": "singlet", "Ru(CO)2⁺": "doublet", "Ru(CO)2⁻": "doublet"}, "in_ωB97M-V_eV": {"adiabatic ionisation energy": 7.21, "adiabatic electron affinity": 1.18}}, {"species": "chd", "name": "1,3-cyclohexadiene", "spins": {"chd": "singlet", "chd⁺": "doublet"}, "in_ωB97M-V_eV": {"adiabatic ionisation energy": 7.93}, "notes": ["No form of chd⁻ was found that holds its electron and lies less than 1 eV above chd, in ωB97X-D3(BJ) and without zero-point energy."]}], "thresholds": [{"bond dissociation energy at 0 K": "Ru(chd)(CO)2 → Ru(CO)2 + chd", "eV": {"ωB97M-V": 2.69, "PBE0-D3(BJ)": 2.74, "r²SCAN-D4": 2.82, "B2GP-PLYP-D3(BJ)": 2.92}, "agreement": "They agree on its sign, and span 0.23 eV (9% of ωB97M-V's).", "of_which_eV": {"zero-point": -0.09, "spin–orbit": 0.01}}, {"dissociative ionisation": "e⁻ + Ru(chd)(CO)2 → Ru(CO)2⁺ + chd + 2 e⁻", "eV": {"ωB97M-V": 9.9, "PBE0-D3(BJ)": 10.19, "r²SCAN-D4": 10.42, "B2GP-PLYP-D3(BJ)": 10.73}, "agreement": "They agree on its sign, and span 0.83 eV (8% of ωB97M-V's).", "of_which_eV": {"zero-point": -0.09, "spin–orbit": 0.0}, "dissociation_energy_of_Ru(chd)(CO)2⁺_into_these_in_ωB97M-V_eV": 3.21}, {"dissociative ionisation": "e⁻ + Ru(chd)(CO)2 → Ru(CO)2 + chd⁺ + 2 e⁻", "eV": {"ωB97M-V": 10.62, "PBE0-D3(BJ)": 10.54, "r²SCAN-D4": 10.54, "B2GP-PLYP-D3(BJ)": 10.92}, "agreement": "They agree on its sign, and span 0.38 eV (4% of ωB97M-V's).", "of_which_eV": {"zero-point": -0.12, "spin–orbit": 0.01}, "dissociation_energy_of_Ru(chd)(CO)2⁺_into_these_in_ωB97M-V_eV": 3.92}, {"dissociative attachment": "e⁻ + Ru(chd)(CO)2 → Ru(CO)2⁻ + chd", "eV": {"ωB97M-V": 1.52, "PBE0-D3(BJ)": 1.37, "r²SCAN-D4": 1.32, "B2GP-PLYP-D3(BJ)": 1.54}, "agreement": "They agree on its sign, and span 0.22 eV (14% of ωB97M-V's).", "of_which_eV": {"zero-point": -0.13, "spin–orbit": -0.01}, "dissociation_energy_of_Ru(chd)(CO)2⁻_into_these_in_ωB97M-V_eV": 2.64}, {"ion pair": "e⁻ + Ru(chd)(CO)2 → Ru(CO)2⁻ + chd⁺ + e⁻", "eV": {"ωB97M-V": 9.44, "PBE0-D3(BJ)": 9.17, "r²SCAN-D4": 9.04, "B2GP-PLYP-D3(BJ)": 9.54}, "agreement": "They agree on its sign, and span 0.50 eV (5% of ωB97M-V's).", "of_which_eV": {"zero-point": -0.17, "spin–orbit": -0.01}}]}, {"parts": [{"species": "Ru(chd)(CO)", "name": "carbonyl(1,3-cyclohexadiene)ruthenium", "spins": {"Ru(chd)(CO)": "singlet", "Ru(chd)(CO)⁺": "doublet", "Ru(chd)(CO)⁻": "doublet"}, "in_ωB97M-V_eV": {"adiabatic ionisation energy": 6.58, "adiabatic electron affinity": 0.72}}, {"species": "CO", "name": "carbon monoxide", "spins": {"CO": "singlet", "CO⁺": "doublet"}, "in_ωB97M-V_eV": {"adiabatic ionisation energy": 14.21}, "notes": ["No form of CO⁻ was found that holds its electron and lies less than 1 eV above CO, in ωB97X-D3(BJ) and without zero-point energy."]}], "thresholds": [{"bond dissociation energy at 0 K": "Ru(chd)(CO)2 → Ru(chd)(CO) + CO", "eV": {"ωB97M-V": 1.75, "PBE0-D3(BJ)": 2.0, "r²SCAN-D4": 2.17, "B2GP-PLYP-D3(BJ)": 2.03}, "agreement": "They agree on its sign, and span 0.42 eV (24% of ωB97M-V's).", "of_which_eV": {"zero-point": -0.11, "spin–orbit": 0.0}}, {"dissociative ionisation": "e⁻ + Ru(chd)(CO)2 → Ru(chd)(CO)⁺ + CO + 2 e⁻", "eV": {"ωB97M-V": 8.34, "PBE0-D3(BJ)": 8.67, "r²SCAN-D4": 8.92, "B2GP-PLYP-D3(BJ)": 8.98}, "agreement": "They agree on its sign, and span 0.64 eV (8% of ωB97M-V's).", "of_which_eV": {"zero-point": -0.1, "spin–orbit": -0.01}, "dissociation_energy_of_Ru(chd)(CO)2⁺_into_these_in_ωB97M-V_eV": 1.64}, {"dissociative ionisation": "e⁻ + Ru(chd)(CO)2 → Ru(chd)(CO) + CO⁺ + 2 e⁻", "eV": {"ωB97M-V": 15.97, "PBE0-D3(BJ)": 15.97, "r²SCAN-D4": 16.0, "B2GP-PLYP-D3(BJ)": 16.06}, "agreement": "They agree on its sign, and span 0.09 eV (1% of ωB97M-V's).", "of_which_eV": {"zero-point": -0.1, "spin–orbit": 0.0}, "dissociation_energy_of_Ru(chd)(CO)2⁺_into_these_in_ωB97M-V_eV": 9.27}, {"dissociative attachment": "e⁻ + Ru(chd)(CO)2 → Ru(chd)(CO)⁻ + CO", "eV": {"ωB97M-V": 1.04, "PBE0-D3(BJ)": 1.19, "r²SCAN-D4": 1.29, "B2GP-PLYP-D3(BJ)": 1.23}, "agreement": "They agree on its sign, and span 0.25 eV (24% of ωB97M-V's).", "of_which_eV": {"zero-point": -0.2, "spin–orbit": 0.0}, "dissociation_energy_of_Ru(chd)(CO)2⁻_into_these_in_ωB97M-V_eV": 2.16}, {"ion pair": "e⁻ + Ru(chd)(CO)2 → Ru(chd)(CO)⁻ + CO⁺ + e⁻", "eV": {"ωB97M-V": 15.25, "PBE0-D3(BJ)": 15.17, "r²SCAN-D4": 15.12, "B2GP-PLYP-D3(BJ)": 15.25}, "agreement": "They agree on its sign, and span 0.13 eV (1% of ωB97M-V's).", "of_which_eV": {"zero-point": -0.19, "spin–orbit": 0.0}}]}], "notes": ["In ωB97M-V the lowest dissociative ionisation here is e⁻ + Ru(chd)(CO)2 → Ru(chd)(CO)⁺ + CO + 2 e⁻, at 8.34 eV. It's the lowest in the other methods too.", "In ωB97M-V the lowest dissociative attachment here is e⁻ + Ru(chd)(CO)2 → Ru(chd)(CO)⁻ + CO, at 1.04 eV. It's the lowest in the other methods too."]}, "structures": [{"species": "Ru(chd)(CO)2", "spin": "singlet", "in_ωB97X-D3(BJ)": {"parts": [{"part": "Ru", "count": 1, "Hirshfeld_charge_e": 0.3}, {"part": "chd", "count": 1, "distances_Å": {"Ru–C": [2.071, 2.146, 2.187, 2.217]}, "Hirshfeld_charge_e": -0.12}, {"part": "CO", "count": 2, "distances_Å": {"Ru–C": 1.895}, "Hirshfeld_charge_e": -0.09}], "angles_degrees": {"C–Ru–C": [97], "C–Ru–chd": [122, 124]}, "zero_point_energy_eV": 3.905, "atoms_Å": "Ru 0.000 0.000 0.000; C -1.622 -1.155 -2.201; C -1.989 -2.039 -0.993; C -0.872 -2.037 0.048; C 0.484 -2.097 -0.388; C 0.843 -1.288 -1.494; C -0.268 -0.490 -1.994; H -2.379 -0.369 -2.352; H -1.596 -1.745 -3.134; H -2.920 -1.688 -0.522; H -2.180 -3.077 -1.318; H -1.103 -2.544 0.991; H 1.260 -2.587 0.211; H 1.870 -1.221 -1.862; H -0.017 0.262 -2.751; C 0.949 1.581 -0.440; O 1.513 2.525 -0.763; C -1.627 0.847 0.482; O -2.673 1.301 0.607"}}, {"species": "Ru(chd)(CO)2⁺", "spin": "doublet", "⟨S²⟩_in_ωB97M-V": 0.75, "spins_relaxed": ["doublet", "quartet"], "starts_relaxed": {"by the learned potential": 26, "by DFT": 3}, "in_ωB97X-D3(BJ)": {"parts": [{"part": "Ru", "count": 1, "Hirshfeld_charge_e": 0.38, "Hirshfeld_spin": 0.95}, {"part": "chd", "count": 1, "distances_Å": {"Ru–C": [2.198, 2.226, 2.278, 2.302]}, "Hirshfeld_charge_e": 0.45, "Hirshfeld_spin": 0.03}, {"part": "CO", "count": 2, "distances_Å": {"Ru–C": 1.946}, "Hirshfeld_charge_e": 0.08, "Hirshfeld_spin": 0.01}], "angles_degrees": {"C–Ru–C": [93], "C–Ru–chd": [133]}, "zero_point_energy_eV": 3.893, "atoms_Å": "Ru 0.000 0.000 0.000; C -1.127 0.500 -2.447; C 0.222 -0.073 -2.929; C 1.315 0.077 -1.888; C 1.425 1.234 -1.131; C 0.225 2.025 -0.897; C -0.990 1.540 -1.355; H -1.688 0.947 -3.284; H -1.789 -0.308 -2.079; H 0.572 0.455 -3.833; H 0.111 -1.128 -3.213; H 2.188 -0.577 -1.965; H 2.353 1.493 -0.613; H 0.268 2.900 -0.243; H -1.904 2.056 -1.042; C 0.722 -1.716 0.567; O 1.155 -2.719 0.860; C -1.526 -0.108 1.217; O -2.422 -0.144 1.905"}}, {"species": "Ru(chd)(CO)2⁻", "spin": "doublet", "⟨S²⟩_in_ωB97M-V": 0.76, "starts_relaxed": {"by the learned potential": 22, "by DFT": 2}, "in_ωB97X-D3(BJ)": {"parts": [{"part": "Ru", "count": 1, "Hirshfeld_charge_e": 0.18, "Hirshfeld_spin": 0.54}, {"part": "chd", "count": 1, "distances_Å": {"Ru–C": [2.165, 2.169, 2.19, 2.201]}, "Hirshfeld_charge_e": -0.6, "Hirshfeld_spin": 0.17}, {"part": "CO", "count": 1, "distances_Å": {"Ru–C": 1.875}, "Hirshfeld_charge_e": -0.3, "Hirshfeld_spin": 0.15}, {"part": "CO", "count": 1, "distances_Å": {"Ru–C": 1.859}, "Hirshfeld_charge_e": -0.28, "Hirshfeld_spin": 0.14}], "angles_degrees": {"C–Ru–C": [97], "C–Ru–chd": [126, 128]}, "zero_point_energy_eV": 3.83, "atoms_Å": "Ru 0.000 0.000 0.000; C -1.350 -1.768 -2.100; C -1.741 -2.411 -0.752; C -0.735 -2.047 0.337; C 0.673 -2.083 0.029; C 1.027 -1.479 -1.209; C -0.086 -0.929 -1.954; H -2.166 -1.122 -2.467; H -1.208 -2.555 -2.870; H -2.741 -2.066 -0.438; H -1.814 -3.513 -0.861; H -1.013 -2.381 1.346; H 1.436 -2.425 0.736; H 2.073 -1.353 -1.504; H 0.176 -0.345 -2.845; C 1.076 1.499 -0.331; O 1.713 2.433 -0.622; C -1.590 0.919 0.288; O -2.629 1.441 0.393"}}], "notes_on_the_results": {"doubts": ["ωB97M-V lies 0.34 eV outside the other functionals' range for e⁻ + Ru(chd)(CO)2 → Ru(chd)(CO)⁺ + CO + 2 e⁻, so the main value is unsure. In smaller compounds of transition metals where it did so, CCSD(T) usually lay towards the others."]}, "run_times": ["ωB97X-D3(BJ) relaxations of a neutral species, with its vibrations, and its single points in four functionals and with spin–orbit coupling, and its ions at that structure, its Hartree–Fock orbitals and its dipole in small fields, in PySCF (19 atoms): 1,511 s on 16 vCPUs (AMD EPYC).", "search over the ions' shapes, conformers and spins, with the learned potential OrbMol-v2, 4 runs (5 to 19 atoms): 17 to 122 s each on 4 vCPUs (AMD EPYC, Intel Xeon).", "ωB97X-D3(BJ) relaxations of a cation, with its vibrations, and its single points in four functionals and with spin–orbit coupling, in PySCF (19 atoms): 2,242 s on 16 vCPUs (AMD EPYC).", "ωB97X-D3(BJ) relaxations of an anion, with its vibrations, and its single points in four functionals and with spin–orbit coupling, in PySCF (19 atoms): 2,531 s on 16 vCPUs (AMD EPYC).", "ωB97X-D3(BJ) relaxations of a neutral species, with its vibrations, and its single points in four functionals and with spin–orbit coupling, and its ions at that structure, its Hartree–Fock orbitals and its dipole in small fields, in PySCF, 3 runs (2 to 14 atoms): 21 to 616 s each on 4 vCPUs (AMD EPYC).", "ωB97X-D3(BJ) relaxations of a cation, with its vibrations, and its single points in four functionals and with spin–orbit coupling, in PySCF, 3 runs (2 to 14 atoms): 26 to 617 s each on 4 vCPUs (AMD EPYC).", "ωB97X-D3(BJ) relaxations of an anion, with its vibrations, and its single points in four functionals and with spin–orbit coupling, in PySCF (5 atoms): 1,019 s on 4 vCPUs (AMD EPYC).", "ωB97X-D3(BJ) relaxations of an anion, in PySCF, 2 runs (2 to 14 atoms): 14 to 157 s each on 4 vCPUs (AMD EPYC).", "search over shapes, conformers and spins, with the learned potential OrbMol-v2 (17 atoms): 46 s on 4 vCPUs (AMD EPYC).", "ωB97X-D3(BJ) relaxations of a neutral species, with its vibrations, and its single points in four functionals and with spin–orbit coupling, and its ions at that structure, its Hartree–Fock orbitals and its dipole in small fields, in PySCF (17 atoms): 2,282 s on 8 vCPUs (AMD EPYC).", "ωB97X-D3(BJ) relaxations of a cation, with its vibrations, and its single points in four functionals and with spin–orbit coupling, in PySCF (17 atoms): 1,916 s on 8 vCPUs (AMD EPYC).", "ωB97X-D3(BJ) relaxations of an anion, with its vibrations, and its single points in four functionals and with spin–orbit coupling, in PySCF (17 atoms): 2,498 s on 8 vCPUs (AMD EPYC)."]}